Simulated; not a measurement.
{"subject": "Diffusion of one Sb adatom at a close-packed step of Pd(100)", "series": ["Adatoms at a close-packed step of Pd(100), in which the adatom changes", "Sb adatoms at a close-packed step of metals' fcc (100) faces, in which the substrate's metal changes"], "substrate": "The cell has Pd₈₀ and one adatom, in 10.96 × 12.56 Å at 84°, and is 23.5 Å high. It was cut from the fcc crystal (a = 3.875 Å in PBEsol), with close-packed rows along x, and its lowest 40 atoms are held. The slab is the vicinal (9 1 1) face, whose straight steps have no kinks and lie only four or five rows apart. The clean slab was relaxed in each semilocal method, also from one random shake, which found nothing lower by over 0.02 eV. No other reconstruction was tried, whatever the real face does.", "method": {"PBEsol": "Plane-wave PAW in the DFT code, with a cutoff of 420 eV (the middle of a smooth one), 3 × 3 k-points centred on Γ, Gaussian smearing of 0.15 eV extrapolated to zero, and a dipole correction. Sites and saddles were run without spin, unless a test of each found a lower magnetic state. Each site and saddle is converged to 0.03 eV/Å on DFT's own forces, and each saddle's DFT curvature along its path is negative or nearly zero, unless a doubt says otherwise. Forces had an SCF tolerance of 1e-6 eV an atom, which is looser than the default. Each energy had the default, and the program's search for lower electronic states. In a magnetic slab that search keeps the order of the slab's moments.", "r²SCAN+rVV10": "Converged in the same way at its own lattice constant (+0.4%), with a cutoff of 450 eV. Its points began at PBEsol's, and it had no search of its own for other sites or paths.", "RPBE": "Converged in the same way at its own lattice constant (+2.7%), with a cutoff of 420 eV. Its points began at PBEsol's, and it had no search of its own for other sites or paths.", "search": "The learned potential PET-MAD-S v1.6.0, corrected to this case's 27 PBEsol points, proposed the structures. From 20 unlike places it found 5 sites and traced 7 paths between sites, and 3 exchanges with one surface atom, of which DFT followed the lowest if it came within about 0.6 eV of the hops. Every energy here is DFT's, but which sites a saddle joins, and the stability of each point in other directions, rest on that corrected potential.", "left_out": "The energies have no zero-point or thermal part, and no spin–orbit coupling. The cell is neutral, and the surface has no defects but those named."}, "known_errors": ["Against 5 measured barriers along steps, r²SCAN+rVV10's median error is 35% (0.27 eV), and against 10 measured Ehrlich–Schwoebel barriers it is 0.15 eV (120% of their mean size), with 0.68 eV the worst. PBEsol's are 39% and 136%, and RPBE's 30% and 98%. Always guessing the median measured value would err by 18% and 0.05 eV (44%), so both miss our marks. It was noticed afterwards that one measured descent probably counts from a trap at the step's brink. Counted so, r²SCAN+rVV10's median error falls to 0.10 eV (85%), which still misses. Real steps have kinks, at which descent can be easier. On flat faces, mostly of metals, r²SCAN+rVV10's barriers have a median error of 26% against 87 measurements, which misses our mark of 20%.", "Against 26 measured adsorption energies of metal atoms, nearly all on metals, r²SCAN+rVV10's median error is 26% (0.53 eV; always guessing the measured median gives 15%), and it binds too strongly in 21. That misses our mark of 10%.", "A harder search from other starts, begun on another potential, was made for 7 random cases of this sort (1 slower one had not ended, and may do worse). It changed none of 27 barriers by over 0.03 eV, and 1 more had a value in only one of the searches. Rearranged structures are only met by chance, and it met one over 0.1 eV below the usual search's lowest in none of those cases.", "In 4 random cases at steps, one more layer with a finer k-mesh and more vacuum changed barriers by a mean of 0.02 eV (4% of their mean size) and at most 0.05 eV, and adsorption energies by a mean of 0.01 eV (1% or less of their mean size) and at most 0.01 eV. It changed one case's Ehrlich–Schwoebel barriers by more, from +0.09 to -0.06 eV by a hop, and from -0.07 to -0.16 by exchange. Wider terraces weren't tried. "], "meanings": "An adsorption energy is from the clean slab and the free atom, and is negative where the atom binds. The terrace's hop runs along the step, between the first and second rows behind the edge's own. A barrier for descending counts from the lowest site at the brink, or from the terrace's if the brink has none. An Ehrlich–Schwoebel barrier is the descent's saddle less that of the terrace's hop. In an exchange the adatom takes the place of an atom of the edge, and pushes it out to the step's foot. Exchange on the terrace and along the foot isn't covered, though on some (100) faces it is the terrace's easier move.", "doubts": ["Some of these results are doubtful; see the notes after them."], "energies_eV": {"barrier for hopping on the terrace": {"PBEsol": 1.226, "r²SCAN+rVV10": 1.238, "RPBE": 1.128}, "barrier for hopping along the step's foot": {"PBEsol": 0.6, "r²SCAN+rVV10": 0.594, "RPBE": 0.539}, "barrier for descending by a hop": {"PBEsol": 1.55, "r²SCAN+rVV10": 1.591, "RPBE": 1.393}, "Ehrlich–Schwoebel barrier, by a hop": {"PBEsol": 0.419, "r²SCAN+rVV10": 0.473, "RPBE": 0.346}, "barrier for descending by exchange": {"PBEsol": 0.75, "r²SCAN+rVV10": 0.755, "RPBE": 0.612}, "Ehrlich–Schwoebel barrier, by exchange": {"PBEsol": -0.381, "r²SCAN+rVV10": -0.364, "RPBE": -0.435}, "energy at the step's foot, from the terrace": {"PBEsol": -0.323, "r²SCAN+rVV10": -0.275, "RPBE": -0.215}, "adsorption energy at the step's foot": {"PBEsol": -5.93, "r²SCAN+rVV10": -5.569, "RPBE": -4.64}}, "agreement_between_methods": ["The barrier for hopping along the step's foot spans 0.061 eV among these 3 methods, or 11% of their mean size.", "The adsorption energy at the step's foot spans 1.290 eV among these 3 methods, or 24% of their mean size.", "Of descent by a hop and descent by exchange, descent by exchange is lower in PBEsol, r²SCAN+rVV10 and RPBE.", "They agree on the sign of each energy that more than one of them gives."], "rates_per_second": {"about": "At 25, 100, 250 and 400 °C, for crossing one copy of that saddle from the site that its barrier counts from, by transition-state theory with no tunnelling or recrossing. Every method takes PBEsol's prefactors, which treat the adatom alone, on a held slab, as a quantum harmonic oscillator. The prefactors haven't been checked against measurements, and an error of 0.1 eV in a barrier changes a rate 49-fold at 25 °C and 5.6-fold at 400 °C.", "hopping on the terrace": {"prefactor": "3.1e12, 3.1e12, 3.1e12, 3.1e12 (from vibrations of 3.7, 3.7 and 4.6 THz at the site, and 3.8 and 5.3 THz across the saddle)", "PBEsol": "5.8e-9, 8.5e-5, 4.7e0, 2.0e3", "r²SCAN+rVV10": "3.6e-9, 5.8e-5, 3.6e0, 1.6e3", "RPBE": "2.6e-7, 1.8e-3, 4.2e1, 1.1e4", "fastest_over_slowest": "72, 31, 11, 6.7"}, "hopping along the step's foot": {"prefactor": "3.2e12, 3.2e12, 3.2e12, 3.2e12 (from vibrations of 3.3, 3.8 and 4.4 THz at the site, and 3.4 and 4.9 THz across the saddle)", "PBEsol": "2.3e2, 2.5e4, 5.3e6, 1.0e8", "r²SCAN+rVV10": "2.9e2, 3.0e4, 6.1e6, 1.1e8", "RPBE": "2.5e3, 1.7e5, 2.1e7, 2.9e8", "fastest_over_slowest": "11, 6.7, 3.9, 2.9"}, "descending by a hop": {"prefactor": "3.0e12, 3.0e12, 3.0e12, 3.0e12 (from vibrations of 3.6, 3.6 and 4.6 THz at the site, and 3.7 and 5.4 THz across the saddle)", "PBEsol": "1.9e-14, 3.5e-9, 3.5e-3, 7.4e0", "r²SCAN+rVV10": "3.8e-15, 9.7e-10, 1.4e-3, 3.6e0", "RPBE": "8.5e-12, 4.6e-7, 1.1e-1, 1.1e2", "fastest_over_slowest": "2.2e3, 4.7e2, 81, 30"}, "descending by exchange": {"prefactor": "3.1e12, 3.1e12, 3.1e12, 3.1e12 (assumed to be that for hopping on the terrace, so these rates may be tenfold off or more)", "PBEsol": "6.5e-1, 2.3e2, 1.8e5, 7.4e6", "r²SCAN+rVV10": "5.3e-1, 1.9e2, 1.6e5, 6.8e6", "RPBE": "1.4e2, 1.7e4, 3.9e6, 8.0e7", "fastest_over_slowest": "2.6e2, 85, 24, 12"}}, "sites_and_saddles_in_PBEsol": {"terrace site": {"nearest_neighbours_A": "4 Pd at 2.56", "distance_beyond_the_edge's_row_A": -4.04, "height_over_the_edge's_row_A": 1.73, "most_displaced_atom_of_the_slab": "Pd, by 0.10 Å", "adatom's_Bader_charge_e": 0.59, "adatom's_Hirshfeld_moment_muB": 0.0, "change_in_the_work_function_eV": -0.14, "atoms_around_the_adatom_A": "Sb 0.00 0.00 0.00; Pd -1.42 -1.16 -1.78; Pd 1.43 -1.16 -1.78; Pd 1.42 1.63 -1.37; Pd -1.42 1.64 -1.37; Pd 0.00 0.52 -3.49"}, "saddle on the terrace": {"energy_over_the_terrace_site_eV": 1.226, "nearest_neighbours_A": "2 Pd at 2.45", "distance_beyond_the_edge's_row_A": -4.03, "height_over_the_edge's_row_A": 1.97, "most_displaced_atom_of_the_slab": "Pd, by 0.15 Å", "adatom's_Bader_charge_e": 0.54, "adatom's_Hirshfeld_moment_muB": 0.0, "change_in_the_work_function_eV": -0.2, "adatom's_rough_share_of_the_motion_along_the_path": 0.91, "atoms_around_the_adatom_A": "Sb 0.00 0.00 0.00; Pd 0.00 -1.20 -2.13; Pd 0.00 1.77 -1.69; Pd -2.72 -1.06 -2.02; Pd 2.72 -1.07 -2.03; Pd 2.73 1.61 -1.63; Pd -2.72 1.62 -1.64; Pd -1.37 0.57 -3.75; Pd 1.37 0.57 -3.75"}, "site at the brink": {"energy_over_the_terrace_site_eV": 0.095, "nearest_neighbours_A": "2 Pd at 2.56, 2 Pd at 2.57", "distance_beyond_the_edge's_row_A": -1.31, "height_over_the_edge's_row_A": 1.71, "most_displaced_atom_of_the_slab": "Pd, by 0.11 Å", "adatom's_Bader_charge_e": 0.57, "adatom's_Hirshfeld_moment_muB": 0.0, "change_in_the_work_function_eV": -0.12, "atoms_around_the_adatom_A": "Sb 0.00 0.00 0.00; Pd -1.42 -1.17 -1.78; Pd 1.42 -1.17 -1.78; Pd 1.41 1.60 -1.43; Pd -1.41 1.60 -1.43; Pd 0.00 0.55 -3.50"}, "saddle of the descent by a hop": {"energy_over_the_terrace_site_eV": 1.644, "nearest_neighbours_A": "2 Pd at 2.44", "distance_beyond_the_edge's_row_A": 0.71, "height_over_the_edge's_row_A": 1.86, "most_displaced_atom_of_the_slab": "Pd, by 0.11 Å", "adatom's_Bader_charge_e": 0.52, "adatom's_Hirshfeld_moment_muB": 0.0, "change_in_the_work_function_eV": -0.24, "adatom's_rough_share_of_the_motion_along_the_path": 0.96, "atoms_around_the_adatom_A": "Sb 0.00 0.00 0.00; Pd 1.47 -0.41 -1.91; Pd -1.47 -0.40 -1.91; Pd 0.00 1.38 -3.41; Pd -1.37 -3.08 -2.29; Pd 1.37 -3.08 -2.29"}, "saddle of the descent by exchange": {"energy_over_the_terrace_site_eV": 0.845, "nearest_neighbours_A": "2 Pd at 2.47, 1 Pd at 2.51, 1 Pd at 2.75, 1 Pd at 2.79", "distance_beyond_the_edge's_row_A": -0.8, "height_over_the_edge's_row_A": 0.92, "most_displaced_atom_of_the_slab": "Pd, by 1.44 Å, with its neighbours 1 Sb at 2.47, 1 Pd at 2.54, 1 Pd at 2.69, 1 Pd at 2.76 Å", "adatom's_Bader_charge_e": 0.66, "adatom's_Hirshfeld_moment_muB": 0.0, "change_in_the_work_function_eV": -0.13, "adatom's_rough_share_of_the_motion_along_the_path": 0.52, "atoms_around_the_adatom_A": "Sb 0.00 0.00 0.00; Pd -0.94 -1.99 -1.11; Pd -1.05 2.23 -0.20; Pd 2.17 1.06 -0.70; Pd 0.55 -0.05 -2.70; Pd 1.92 -1.73 -1.05; Pd -2.11 -0.07 -2.75; Pd 0.60 2.66 -2.28; Pd -3.46 1.00 -0.77; Pd -3.60 -1.71 -1.13"}, "site at the step's foot": {"energy_over_the_terrace_site_eV": -0.323, "nearest_neighbours_A": "2 Pd at 2.59, 2 Pd at 2.62, 1 Pd at 2.70", "distance_beyond_the_edge's_row_A": 2.78, "height_over_the_edge's_row_A": -0.08, "most_displaced_atom_of_the_slab": "Pd, by 0.10 Å", "adatom's_Bader_charge_e": 0.61, "adatom's_Hirshfeld_moment_muB": 0.0, "change_in_the_work_function_eV": -0.1, "atoms_around_the_adatom_A": "Sb 0.00 0.00 0.00; Pd 1.44 -1.02 -1.89; Pd -1.44 -1.02 -1.90; Pd -1.40 1.71 -1.40; Pd 1.40 1.71 -1.40; Pd 0.00 -2.69 -0.27; Pd 0.00 0.61 -3.59; Pd -2.77 -2.78 -0.31; Pd 2.77 -2.78 -0.31"}, "saddle along the step's foot": {"energy_over_the_terrace_site_eV": 0.278, "nearest_neighbours_A": "1 Pd at 2.48, 1 Pd at 2.60, 1 Pd at 2.66, 1 Pd at 2.77", "distance_beyond_the_edge's_row_A": 2.39, "height_over_the_edge's_row_A": 0.28, "most_displaced_atom_of_the_slab": "Pd, by 0.25 Å", "adatom's_Bader_charge_e": 0.57, "adatom's_Hirshfeld_moment_muB": 0.0, "change_in_the_work_function_eV": -0.09, "adatom's_rough_share_of_the_motion_along_the_path": 0.87, "atoms_around_the_adatom_A": "Sb 0.00 0.00 0.00; Pd -0.34 -0.60 -2.39; Pd 1.11 -2.28 -0.56; Pd -0.33 2.06 -1.64; Pd -1.65 -2.15 -0.57; Pd 2.43 -0.52 -2.11; Pd 2.40 2.13 -1.75; Pd -3.08 -0.52 -2.16; Pd -3.08 2.13 -1.78; Pd 1.06 1.06 -3.91"}}, "clean_surface": {"work_function_eV": {"PBEsol": 5.15, "r²SCAN+rVV10": 5.07, "RPBE": 4.82}, "largest_Hirshfeld_moment_of_an_atom_muB": {"PBEsol": 0.0, "r²SCAN+rVV10": 0.48, "RPBE": 0.33}}, "free_atom": {"moment_muB": {"PBEsol": 3.0, "r²SCAN+rVV10": 3.0, "RPBE": 3.0}}, "notes_on_the_results": {"doubts": ["The clean slab is magnetic in r²SCAN+rVV10 (up to 0.48 μB on an atom) and RPBE (up to 0.33 μB on an atom), but not in PBEsol. That magnetism may be an error of the functional, which its values then carry."]}, "run_times": ["r²SCAN+rVV10 relaxation of a bulk metal in the DFT code (1 atoms): 9 s on 8 vCPUs (AMD EPYC).", "r²SCAN+rVV10 relaxation of a clean slab (80 atoms): 90 s on one H100.", "PBEsol relaxation of a bulk metal in the DFT code (1 atoms): 7 s on 8 vCPUs (AMD EPYC).", "PBEsol relaxation of a clean slab, 2 runs (80 atoms): 15 to 28 s each on one H100.", "search for sites and paths on the learned potential PET-MAD-S v1.6.0 (81 atoms): 257 s on 8 vCPUs (Intel Xeon).", "PBEsol single points that steer the search in the DFT code, 4 runs (81 atoms): 9 to 17 s each on one H100.", "search for sites and paths on the learned potential PET-MAD-S v1.6.0, corrected to the DFT points so far, 3 runs (81 atoms): 189 to 376 s each on 8 vCPUs (AMD EPYC, Intel Xeon).", "PBEsol points that settle a minimum, and its search for lower states, in the DFT code, 4 runs (81 atoms): 33 to 37 s each on one H100.", "PBEsol points that settle a saddle, and its search for lower states, in the DFT code, 5 runs (81 atoms): 36 to 53 s each on one H100.", "PBEsol single point of a clean slab, with the search for lower states, in the DFT code (80 atoms): 31 s on one H100.", "PBEsol states of a free atom in the DFT code (1 atoms): 12 s on 8 vCPUs (AMD EPYC).", "PBEsol single points for the adatom's vibrations in the DFT code, 6 runs (81 atoms): 21 to 26 s each on one H100.", "r²SCAN+rVV10 single point of a clean slab, with the search for lower states, in the DFT code (80 atoms): 29 s on one H100.", "r²SCAN+rVV10 states of a free atom in the DFT code (1 atoms): 40 s on 8 vCPUs (AMD EPYC).", "r²SCAN+rVV10 points that settle a minimum, and its search for lower states, in the DFT code, 3 runs (81 atoms): 36 to 54 s each on one H100.", "r²SCAN+rVV10 points that settle a saddle, and its search for lower states, in the DFT code, 5 runs (81 atoms): 43 to 61 s each on one H100.", "RPBE relaxation of a bulk metal in the DFT code (1 atoms): 12 s on 8 vCPUs (AMD EPYC).", "RPBE relaxation of a clean slab, 2 runs (80 atoms): 16 to 27 s each on one H100.", "RPBE single point of a clean slab, with the search for lower states, in the DFT code (80 atoms): 23 s on one H100.", "RPBE states of a free atom in the DFT code (1 atoms): 14 s on 8 vCPUs (AMD EPYC).", "RPBE points that settle a minimum, and its search for lower states, in the DFT code, 3 runs (81 atoms): 31 to 51 s each on one H100.", "RPBE points that settle a saddle, and its search for lower states, in the DFT code, 5 runs (81 atoms): 42 to 55 s each on one H100."]}